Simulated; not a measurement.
{"formula": "LaAu3Al2", "space_group": "Cmcm", "property": "orbital make-up of the electronic states", "method": {"name": "r²SCAN, with Löwdin's projections of the states", "program": "our DFT code", "known_error": "In our tests on 61 crystals, our DFT code and VASP agreed within 0.05 eV on a centre and 1 point on a share nine times in ten, but another choice of orbitals often changes a share by 10 to 60% of itself, and typically moves a centre by 0.1 eV, or by 0.3 for an early metal's d and 0.7 for a metal's p."}, "notes": ["Our DFT code projects the states on free atoms' orbitals, made orthogonal by Löwdin's method, and our own script averages over energy, so counts and shares are approximate.", "A shell's centre is the mean energy of the middle 80% of its filled states, over all its element's atoms, and its marks are the means around their 10% and 90% points. Its count includes its share of the bonds, so a formally empty shell has one too.", "Energies are from the Fermi level, and states are counted down to −12 eV, or −17 for La 5d and Al 3p. A shell may have gaps between its marks, so its centre is a mean and needn't be a level. Weight in a distant band can pull a mark far out, and the centre too.", "Densities of states are of both spins, and are converged to about 5%, except beside narrow peaks and in dips. Those at the Fermi level are averaged over about 0.1 eV, so beside a steep edge they take in its tail.", "The rest of the states lies in shells that aren't named, such as most elements' outer s, or in no orbital, as between the atoms. Most metals' empty p shells aren't projected on, so their neighbours' counts and shares take in part of that weight.", "The d shell of La is wide enough to take in part of the neighbours' states, so its weight in the filled states and at the Fermi level can be too high.", "The f shell of La is empty in the free atom, so its count is mixed in from other states, and its weight in the filled states and at the Fermi level depends much on the projection.", "These states are calculated without spin–orbit coupling, which would split Au 5d."], "caution": "The crystal's structure or ground state is in some doubt; see the notes after the results.", "values": {"filled_shells": {"La 5d": {"electrons_per_atom": 2.1, "centre_eV": -2.53, "lower_mark_eV": -6.7, "upper_mark_eV": -0.3}, "La 4f": {"electrons_per_atom": 0.2, "centre_eV": -2.02, "lower_mark_eV": -5.8, "upper_mark_eV": -0.2}, "Au 5d": {"electrons_per_atom": 9.6, "centre_eV": -5.31, "lower_mark_eV": -6.7, "upper_mark_eV": -3.9}, "Al 3p": {"electrons_per_atom": 2.5, "centre_eV": -3.72, "lower_mark_eV": -7.7, "upper_mark_eV": -0.5}}, "states_at_the_fermi_level_per_eV_per_atom": 0.43, "mean_states_per_eV_per_atom_in_ranges_from_the_fermi_level": {"−1.5 to 0 eV": 0.41, "−0.3 to 0 eV": 0.42, "0 to 0.3 eV": 0.41, "0 to 1.5 eV": 0.4}, "shares_at_the_fermi_level_percent": {"La 5d": 33, "Al 3p": 31, "Au 5d": 9, "La 4f": 5, "the rest": 22}, "states_at_the_fermi_level_per_eV_per_atom_of_its_element": {"La 5d": 0.85, "La 4f": 0.12, "Au 5d": 0.077, "Al 3p": 0.39}}, "structure": {"cell": {"a": 10.43, "b": 8.604, "c": 5.475}, "sites": [["La", "4c", 0, 0.1905, 0.25], ["Au", "4c", 0, 0.5642, 0.25], ["Au", "8g", 0.1839, 0.7945, 0.25], ["Al", "8e", 0.2927, 0, 0]], "relaxed_in": "r²SCAN", "starting_structure": "a calculated one from the Open Quantum Materials Database"}, "ground_state": {"method": "r²SCAN", "program": "our DFT code", "energy_above_hull_meV_per_atom": 16, "magnetic_order": "none"}, "notes_on_the_results": {"notes": ["Within 1.5 eV of the Fermi level the density of states, per eV and atom and averaged over about 0.1 eV, is highest (1.25) at the upper end of that range. Within 1.5 eV of the Fermi level it is lowest (0.21) at +0.70 eV.", "The remaining notes are on the crystal's structure and ground state.", "The crystal lies 16 meV per atom above another structure of this formula, one built by analogy with a form of SrAu₃Al₂, in space group Pnma."]}, "run_times": {"this_property": ["Our DFT code, r²SCAN single point with density of states (12 atoms, 252 k-points, 1,200-point k-mesh for the density of states): 31 s on 16 vCPUs (AMD EPYC)."]}}